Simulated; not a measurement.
{"formula": "Zr6FeAu2", "space_group": "P-62m", "property": "a calculation that gave no result", "of": {"calculation": "a calculation of field gradients", "settings": {"element": "Au", "spin_orbit": false}}, "method": {"name": "a calculation of field gradients, for the crystal as relaxed in r²SCAN", "program": "dft"}, "notes": ["The remaining notes are on the crystal's structure and ground state.", "r²SCAN puts the magnetic metals Cr, Fe and Co too low in energy beside many of their compounds, so one that has been made can seem unstable, most of all where that element is among its competing phases."], "caution": "The crystal's structure or ground state is in some doubt; see the notes after the results.", "structure": {"cell": {"a": 7.872, "c": 3.395}, "sites": [["Zr", "3f", 0.4008, 0, 0], ["Zr", "3g", 0.7591, 0, 0.5], ["Fe", "1a", 0, 0, 0], ["Au", "2d", "1/3", "2/3", 0.5]], "relaxed_in": "r²SCAN", "starting_structure": "a calculated one from the Alexandria database"}, "ground_state": {"method": "r²SCAN", "program": "dft", "energy_above_hull_meV_per_atom": 78, "magnetic_order": "ferrimagnetic", "kind_of_order_is_decided_in_this_method": false}, "notes_on_the_results": {"notes": ["The electrons settled in another state when they were calculated again.", "The remaining notes are on the crystal's structure and ground state.", "The magnetic order is undecided, since the lowest states are too close to rank with confidence. DFT often gives a metal weak moments that the real one lacks, so this one's may not be real."]}, "run_times": {"this_calculation": ["r²SCAN single point with electric field gradients, 3 runs (9 atoms, 2,904 k-points, spin-polarised, 800 eV cutoff): 4.7 to 5.6 min each on 16 vCPUs (AMD EPYC), summing to 16 min."]}}